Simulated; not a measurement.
{"formula": "MgMoN2", "space_group": "P6_3/mmc", "property": "a calculation that gave no result", "of": {"calculation": "the study of a defect in HSE06", "settings": {"put": "Re", "on": "Mo"}}, "method": {"name": "the study of a defect in HSE06, for the crystal as relaxed in r²SCAN", "program": "VASP 6.6.1"}, "structure": {"cell": {"a": 2.909, "c": 10.527}, "sites": [["Mg", "2a", 0, 0, 0], ["Mo", "2c", "1/3", "2/3", 0.25], ["N", "4f", "1/3", "2/3", 0.6275]], "relaxed_in": "r²SCAN", "starting_structure": "a measured one from the Crystallography Open Database"}, "ground_state": {"method": "r²SCAN", "program": "our DFT code", "energy_above_hull_meV_per_atom": 0, "magnetic_order": "none"}, "notes_on_the_results": {"notes": ["Not enough of the hybrid's runs finished soundly to give an energy.", "The remaining notes are on the crystal's structure and ground state.", "At its size, the gap in r²SCAN is typically 20 to 40% too narrow, by our tests, and can be under half the real one."]}, "run_times": {"this_calculation": ["Our DFT code, r²SCAN single point (8 atoms, 192 k-points): 4 s on 4 vCPUs (AMD EPYC).", "Our DFT code, HSE06 single point with band energies (8 atoms, 243 k-points, bands at 1 k-point): 13 s on 16 vCPUs (AMD EPYC).", "Our DFT code, HSE06 single point (8 atoms, 243 k-points): 11 s on 16 vCPUs (AMD EPYC).", "Our DFT code, r²SCAN single point with band energies (8 atoms, 300 k-points, bands at 4 k-points): 5 s on 4 vCPUs (AMD EPYC).", "Our DFT code, r²SCAN DFPT Γ-point phonons, permittivity and Born charges with their ground state (8 atoms, 243 k-points, 243-point k-mesh for the density and further k-points of its own for the field's response): 12 s on 16 vCPUs (AMD EPYC).", "pydefect, finite-size charge corrections, 16 runs: 2 to 3 s each on 4 vCPUs, summing to 38 s."]}}